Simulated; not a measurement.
{"formula": "LaNb3O9", "space_group": "P2_1/m", "property": "point defect", "of": {"defect": "La vacancy"}, "method": {"name": "r²SCAN supercell at one k-point, searched from several starting structures in PBEsol, corrected for its size, and set against HSE06's band edges", "program": "VASP 6.6.1, with our DFT code for the band edges and the permittivity, and pydefect 0.10.1 for the correction", "known_error": "This sort of defect wasn't checked systematically, but donors' levels deeper than 0.1 eV were 0.4 eV from measured ones on average, and anion vacancies' 0.6 eV; formation energies were 0.5 eV off for Schottky and Frenkel pairs, nearly all in halides, and a like calculation of neutral oxygen vacancies was 0.8 eV off."}, "notes": ["Charges from +3 to −3 were calculated, in a supercell of 104 atoms whose images lie 11.2 Å apart. There, at one mean-value k-point, away from Γ, VASP relaxed 60 defect structures with PBEsol, and then, with r²SCAN, the best at each charge that the defect held. A relaxation stops, often at its first step in the second functional, once it is predicted to gain under 4 meV more in the first or 8 meV in the second, and that gain is counted. One that runs out of steps may have up to 50 meV left. The size correction (after Kumagai and Oba) uses a static permittivity taken as 42 to over 200 by axis. In our DFT code's perturbation theory with r²SCAN a polar vibration is imaginary, at 222i cm⁻¹, so the crystal has no static permittivity of its own, and that vibration is taken as real and very soft.", "At a charge of −1 or above, the vacancy's holes can bond the anions around it in many ways. So further starting structures brought those anions together, or moved one towards the empty site. The most promising new structures, if any, were also relaxed in r²SCAN, and count where it finds them clearly lower. A still lower one isn't ruled out.", "Only the nearest neighbours are listed, so longer bonds may be left out.", "The remaining notes are on the crystal's structure and ground state.", "In a wide-gap oxide of Ti, V, Nb, Ta, Mo or W, the gap in r²SCAN is typically 0 to 15% below the measured edge of absorption, by our tests."], "caution": "Some of these results are doubtful; see the notes after them.", "values": {"stable_charges": null, "transition_levels": null, "formation_energy_with_fermi_level_at_valence_band_top_eV": null, "formation_energy_with_fermi_level_in_mid_gap_eV": null}, "structure": {"cell": {"a": 5.479, "b": 7.592, "c": 8.216, "beta": 91.99}, "sites": [["La", "2e", 0.033, 0.25, 0.4358], ["Nb", "2a", 0, 0, 0], ["Nb", "4f", 0.4774, 0.0079, 0.7014], ["O", "2e", 0.08, 0.25, 0.9868], ["O", "2e", 0.3599, 0.25, 0.6636], ["O", "2e", 0.4487, 0.25, 0.3105], ["O", "4f", 0.157, 0.5511, 0.7879], ["O", "4f", 0.2692, 0.5357, 0.4658], ["O", "4f", 0.3156, 0.5468, 0.1219]], "relaxed_in": "r²SCAN", "starting_structure": "a calculated one from the Alexandria database"}, "ground_state": {"method": "r²SCAN", "program": "our DFT code", "energy_above_hull_meV_per_atom": 0, "magnetic_order": "none"}, "notes_on_the_results": {"notes": ["By its imaginary polar vibration the perfect crystal would distort at 0 K, and these numbers are for the undistorted form.", "In our DFT code's perturbation theory with r²SCAN a polar vibration at Γ is imaginary, at 222i cm⁻¹, so the crystal would distort, unless zero-point motion or heat holds it. The numbers below are for its undistorted form, and may include some of that distortion's gain. Any correction for the cell's size uses a stand-in for its permittivity. So they are printed only as calculated, and, whatever is said below, none counts as a value.", "The band edges are HSE06's, by our DFT code, 4.0 eV apart. Aligned by the mean electrostatic potential, HSE06's valence-band top lies 0.70 eV below r²SCAN's, and its conduction-band bottom 0.30 eV above r²SCAN's, whose gap is 3.03 eV with the supercell's settings. Unless it is said below, a deep level stays put while those edges move, so its depth changes by that edge's shift.", "The defect's levels aren't settled, since the perfect crystal itself gains by the distortion that the defect sets off.", "What follows is what came out all the same, and none of it is settled. Started from the distortion around one of the defect's states, the perfect supercell falls by 0.28 eV in PBEsol, and each state's energy may hold a gain of that kind. As the Fermi level rises through the gap, the defect's charge goes from +3 to +1, then −3. (+3/+1) lies 0.87 eV above the valence-band top and 3.15 eV below the conduction-band bottom. It takes more than one electron at once, but there the charge +2 lies 0.00 eV higher, so near that a negative U isn't shown. (+1/−3) lies 1.18 eV above the valence-band top and 2.85 eV below the conduction-band bottom. It takes more than one electron at once (negative U), and there the charge 0 lies 0.03 eV higher, −1 lies 0.32 eV higher and −2 lies 0.36 eV higher with its hole self-trapped (and its self-interaction taken out).", "At a charge of −3, its 8 nearest O (at first 2.48 to 2.57 Å away) move about 0.1 Å outwards. At a charge of +1, one O atom nearby moves 1.8 Å towards the site, and then has 2 O at 1.45 Å. At a charge of +3, one O atom nearby moves 2.4 Å, into the empty site, and then has 2 O at 1.39 to 1.44 Å, while one other O atom moves 1.7 Å towards the site, and 4 atoms have between them formed 3 O–O bonds of 1.39 to 1.47 Å.", "At a charge of −1 it can rearrange, but the best such structure that was found misses being stable by 0.32 eV where it comes nearest: its 8 nearest O (at first 2.48 to 2.57 Å away) move by up to 0.3 Å outwards and 0.2 Å inwards, and two O have formed a bond of 1.47 Å.", "Formation energy, not settled: 2.66 eV with the Fermi level in mid-gap (2.24 eV at the valence-band top and −3.38 eV at the conduction-band bottom), under the conditions of growth that favour the defect most, with a chemical potential, counted from the element at 0 K, of −8.81 eV for La, in equilibrium with O₂ gas at 1000 K and 1 bar and solid LaNb₇O₁₉ from the Materials Project. Under the conditions that favour it least, it costs 3.69 eV more. Where the energy is below zero, the defect would form until it had moved the Fermi level.", "At a charge of +1 the defect can capture an electron from the conduction-band bottom, which frees 2.82 eV. Its luminescence isn't settled, since with the atoms held the charge of 0 didn't stay on the defect, so these numbers are only for information. The atoms then rearrange, by 14.0 amu^½ Å in mass-weighted distance, and give 2.97 eV to phonons, which is more than that, so it gives off no light. Of that relaxation, 0.19 eV is the correction for the cell's size, mostly for the ions' polarisation beyond it. The motion and its forces are only those within the cell. An atom moves by 1.5 Å or more, so that distance is too long if a like site lies nearer. By the forces that set off that motion, the phonons' mean energy is 8 meV, and so the Huang–Rhys factor is 390. The two states' parabolas cross 0.00 eV up, which is the classical barrier to capture without light. Any error in HSE06's gap passes into these energies. This capture is at the level (+1/0), 1.20 eV above the valence-band top and 2.82 eV below the conduction-band bottom. That isn't among the levels above, since the state at a charge of 0 misses being stable by 0.03 eV where it comes nearest. In that state, with one unpaired electron and 85% of the atoms' spin on two O, its 8 nearest O (at first 2.48 to 2.57 Å away) move by up to 0.3 Å outwards and 0.4 Å inwards, and two O have formed a bond of 1.32 Å."]}, "run_times": {"this_property": ["Our DFT code, r²SCAN single point (26 atoms, 24 k-points): 12 s on 4 vCPUs (AMD EPYC).", "Our DFT code, HSE06 single point with band energies (26 atoms, 16 k-points, bands at 7 k-points): 3.1 min on 16 vCPUs (AMD EPYC).", "Our DFT code, r²SCAN single point with band energies (26 atoms, 54 k-points, bands at 4 k-points): 10 s on 16 vCPUs (AMD EPYC).", "Our DFT code, r²SCAN DFPT Γ-point phonons, permittivity and Born charges with their ground state (26 atoms, 24 k-points, further k-points of its own for the field's response): 93 s on 16 vCPUs (AMD EPYC).", "pydefect, finite-size charge corrections, 75 runs: 2 to 10 s each on 4 vCPUs, summing to 4.3 min.", "Its runs, timed or not, include those on the perfect crystal, and any on an element, but not those behind its hull of competing phases."]}}